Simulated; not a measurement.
{"formula": "Gd2TiO5", "space_group": "P2_1/c", "property": "refractive index and optical absorption", "method": {"name": "r²SCAN by independent particles, moved to HSE06's gap, without excitons, local fields, phonons or spin–orbit coupling", "program": "dft", "known_error": "We have no test on magnets, and in our tests on 54 other crystals with direct gaps over 1.2 eV, it missed the refractive index measured below the gap by 3% on average."}, "notes": ["In a magnet one shift for all transitions is crude, and those within an ion's own shell, which colour many such crystals, are missing. r²SCAN misplaces the f levels of Gd, so the transitions from or to them are unreliable.", "The onsets share the error of HSE06's gap. In our tests on 35 oxides of early transition metals to which it gave over 4 eV, HSE06's gap was always wider than the measured one, mostly an edge of absorption, by 1.0 eV on average.", "The remaining notes are on the crystal's structure and ground state.", "In a wide-gap oxide of Ti, V, Nb, Ta, Mo or W, the gap in r²SCAN is typically 0 to 15% below the measured edge of absorption, by our tests.", "r²SCAN can choose the wrong magnetic order, or give one to a crystal that really has none."], "caution": "The crystal's structure or ground state is in some doubt; see the notes after the results.", "values": {"refractive_index_at_long_wavelengths": 1.98, "electronic_permittivity": 3.92, "refractive_index_at_589_nm": 2.02, "refractive_index_at_589_nm_by_polarisation": {"at 31° from c": 1.95, "at 39° from a": 2.04, "along b": 2.06}, "birefringence_at_long_wavelengths": 0.109, "birefringence_at_589_nm": 0.117, "abbe_number": 39, "onset_of_direct_absorption_at_1_per_μm_eV": 5.71, "onset_above_band_gap_eV": 0.19, "onset_of_direct_absorption_at_10_per_μm_eV": 6.04, "direct_absorption_at_589_nm_per_μm": 0, "efficiency_of_an_ideal_solar_cell_0.5_μm_thick_by_direct_absorption_percent": 0.0}, "structure": {"cell": {"a": 9.495, "b": 7.067, "c": 6.916, "beta": 97.53}, "sites": [["Gd", "4e", 0.0316, 0.1194, 0.228], ["Gd", "4e", 0.3489, 0.1442, 0.9716], ["Ti", "4e", 0.2992, 0.6027, 0.9733], ["O", "4e", 0.1035, 0.1198, 0.9134], ["O", "4e", 0.107, 0.6439, 0.9638], ["O", "4e", 0.2803, 0.0711, 0.2722], ["O", "4e", 0.3604, 0.0697, 0.653], ["O", "4e", 0.4042, 0.6815, 0.4821]], "relaxed_in": "r²SCAN", "starting_structure": "a calculated one from the Alexandria database"}, "ground_state": {"method": "r²SCAN", "program": "dft", "energy_above_hull_meV_per_atom": 48, "magnetic_order": "antiferromagnetic", "kind_of_order_is_decided_in_this_method": false}, "notes_on_the_results": {"notes": ["Every transition is moved up by 1.25 eV, which makes the least direct gap 5.67 eV, as in HSE06. The band gap in HSE06 is 5.52 eV, and without phonons nothing is absorbed between the two.", "The transition across r²SCAN's least direct gap, at Γ, is weak: its Kane energy 2|p|²/m is 0.01 eV, as a mean over polarisations. The first transition at that point whose mean Kane energy is 1 eV or more lies 0.72 eV higher.", "The polarisations' onsets lie close together: their spread, from where one reaches 1 per μm to where all do, is 0.08 eV.", "Up to 13 eV, the mean ε₂, smoothed, has a peak of 5.6 at 8.4 eV.", "The remaining notes are on the crystal's structure and ground state.", "The crystal lies 48 meV per atom above another structure of this formula, one from the Materials Project in space group Pnma.", "The magnetic order is undecided, since the lowest states are too close to rank with confidence."]}, "run_times": {"this_property": ["HSE06 single point with band energies (32 atoms, 12 k-points, bands at 6 k-points, spin-polarised): 3.3 min on 16 vCPUs (AMD EPYC).", "r²SCAN single point with independent-particle optics, 2 runs (32 atoms, 90 k-points, spin-polarised): 5.9 min (1 k-point for the optics, 172 empty bands) and 37 min (214 empty bands) on 16 vCPUs (AMD EPYC).", "Together these used 12 vCPU-hours."]}}